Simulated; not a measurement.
{"material": "amorphous La₀.₉Hf₀.₁O₁.₁₃N₀.₂₈ on 4H-SiC", "family": "amorphous insulators on GaN and silicon carbide", "design": {"channel": "4H-SiC", "host": "La", "guest": "Hf", "share": 0.1, "nitrogen": 0.2}, "what": "band alignment of amorphous La₀.₉Hf₀.₁O₁.₁₃N₀.₂₈ on 4H-SiC(0001)", "method": "The line-up is the mean of 10 stacks in r²SCAN, and the insulator's edges are the median of 6 vibrating cells in dielectric-dependent PBE0. All were quenched with the learned potential PET-MAD. The channel's edges are HSE06's, with spin–orbit coupling. The code is our DFT code, but for the channel's lattice and spin–orbit shift and the permittivity, which are VASP's. The interfaces are abrupt, with no interlayer. A stack has a gap if r²SCAN gives it over 0.3 eV at its one k-point. The others are averaged in, and the barriers are unsound if they are the majority. The optical permittivity is from r²SCAN in VASP.", "check_against_measurements": {"summary": "Barriers for holes were compared with 18 photoemission values from three groups, mostly of simple oxides on GaN. A change of insulator within one group's values was 0.63 eV off, against 1.03 eV for predicting no change, but among the metal oxides alone it was hardly better than predicting no change. Barriers for electrons failed the same check (1.6 eV off, no better than no change), and oxynitrides, the interface's own dipole and the other properties are unchecked.", "properties": {"barrier for holes": {"bar": "missed, with an error in a change of 0.63 eV, where 0.5 was allowed and predicting no change gives 1.03", "least_change_taken_as_resolved": "0.65 eV"}}, "failed": {"barrier for electrons": "an error in a change of 1.63 eV, against a bar of 0.50 and 1.60 for predicting no change"}}, "known_limit": "Against 12 measured cases on GaN and SiC, ten of this method's conduction edges were within about 0.8 eV, as often high as low. MgO's was about 3 eV too low, and that of an oxide of Al and Ti 1.5 eV too high. So a change in the barrier for electrons between insulators was no better than predicting none.", "caveats": ["By our own rule, a cell is partly crystallised if its cations' strongest Bragg peak is over half a perfect crystal's. Glassy ones have 0.15 to 0.4 of it, and some lie between.", "The hybrid's gaps of these glasses can miss those of real films by about 2 eV either way. Silica's is 9.9 eV against a measured 8.9 (Afanas'ev and Stesmans, 2000), and MgO's barriers on GaN are 2.3 eV for holes and 0.1 for electrons, against a measured 1.2 and 2.8 (Supardan and colleagues, 2019)."], "percent_of_stacks_with_a_gap": 80.0, "channel_gap_ev": 3.137, "values": {"electron_barrier_ev": 0.167, "hole_barrier_ev": 0.285, "insulator_gap_ev": 3.589, "density_g_cm3": 6.199, "optical_permittivity": 4.654}, "standard_errors_of_sampling": {"electron_barrier_ev": 0.149, "hole_barrier_ev": 0.143, "insulator_gap_ev": 0.103, "density_g_cm3": 0.061, "optical_permittivity": 0.053}, "partly_crystallised_but_counted_with_the_rest": {"stacks": "0 of 10", "cells_of_the_glass": "0 of 6"}, "definitions": "The barrier for holes is the channel's valence edge less the insulator's, and that for electrons is the insulator's conduction edge less the channel's. By our own rule, the glass's valence edge passes over one filled level for every 20 anions, which in oxides usually puts it 0.2 to 0.7 eV under the highest, and with nitrogen can put it further. Its conduction edge passes over up to as many empty levels that are spread over fewer than ten atoms.", "run_times": ["r²SCAN and HSE06 on the channel's crystal in our DFT code (8 atoms): 8 s on 16 vCPUs (Intel Xeon).", "melt, quench and vibrations of the glass with PET-MAD, 6 runs (94 atoms): 772 to 1,903 s each on 4 vCPUs (AMD EPYC, Intel Xeon).", "r²SCAN relaxation of the glass in our DFT code, 6 runs (94 atoms): 177 to 720 s each on 16 vCPUs (AMD EPYC, Intel Xeon).", "levels of the glass in our DFT code, once with HSE06 and twice with dielectric-dependent PBE0, 6 runs (94 atoms): 353 to 561 s each on 16 vCPUs (AMD EPYC, Intel Xeon).", "melt and quench of the insulator on the channel with PET-MAD, 10 runs (268 atoms): 958 to 1,598 s each on 16 vCPUs (AMD EPYC, Intel Xeon).", "r²SCAN relaxation of the stack in our DFT code, 10 runs (364 atoms): 292 to 1,184 s each on 16 vCPUs (AMD EPYC, Intel Xeon)."]}